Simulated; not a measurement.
{"formula": "Li3Cu4NiO8", "space_group": "C2/m", "property": "magnetic ground state among collinear orders", "method": {"name": "r²SCAN+U (U = 2.4 eV on Ni)", "program": "dft", "known_error": "On oxides and halides with a U in our tests, it told rightly whether a magnet has a net moment or is an antiferromagnet in 158 of 184, missed measured ordered moments by 0.3 μB on average, and gave an order to 10 of 11 that really have none. Its competing phases and elements may have used any of our builds. Put on one zero, their energies agreed within 0.13 meV per atom in nine of ten, but about one magnetic run in fifty ended in another state."}, "notes": ["The moments are spins alone, and a site's is that within a sphere whose radius is about 0.4 of its atom's shortest bond.", "A label such as Cu1 counts that element's sites, in the structure's order.", "r²SCAN binds monovalent Cu in oxides too weakly against divalent Cu and the metal, by about 0.1 eV for each Cu atom in our test against measurement. So it makes Cu₂O unstable against CuO and Cu, though the real one is stable."], "caution": "Some of these results are doubtful; see the notes after them.", "structure": {"cell": {"a": 10.765, "b": 5.558, "c": 5.523, "beta": 118.83}, "sites": [["Li", "2a", 0, 0, 0], ["Li", "4f", 0.25, 0.25, 0.5], ["Cu", "2b", 0, 0.5, 0], ["Cu", "2c", 0, 0, 0.5], ["Cu", "4e", 0.25, 0.25, 0], ["Ni", "2d", 0, 0.5, 0.5], ["O", "4i", 0.2064, 0, 0.7387], ["O", "4i", 0.2705, 0, 0.2413], ["O", "8j", 0.0259, 0.2698, 0.2754]], "relaxed_in": "r²SCAN+U (U = 2.4 eV on Ni)", "starting_structure": "a calculated one from the Materials Project"}, "values": {"magnetic_order": "antiferromagnetic", "kind_of_order_is_decided_in_this_method": false, "net_moment_μB_per_formula_unit": 0.0, "site_moments_μB": {"Cu1": [0.35, -0.35], "Cu2": [0.71, -0.71], "Cu3": [0.26, -0.26], "Ni": [0.96, -0.96], "O1": [0.14, -0.14, 0.05, -0.05], "O2": [0.13, -0.13, 0.03, -0.03], "O3": [0.07, -0.07]}, "list_of_orders": [{"order": "spins opposed in none of the Cu1–Ni pairs at 2.76 Å, all of the Cu2–Ni pairs at 2.78 Å, none of the Cu3–Cu3 pairs at 2.78 Å, none of the Cu1–Cu3 pairs at 3.03 Å and all of the Cu1–Cu2 pairs at 3.92 Å", "energy_meV_per_magnetic_atom": -1.0}, {"order": "the ground state's order (spins opposed in none of the Cu1–Ni pairs at 2.76 Å, all of the Cu2–Ni pairs at 2.78 Å, none of the Cu3–Cu3 pairs at 2.78 Å, half of the Cu1–Cu3 pairs at 3.03 Å and all of the Cu1–Cu2 pairs at 3.92 Å)", "energy_meV_per_magnetic_atom": -0.2}, {"order": "parallel spins on Cu2 and Ni with Cu1 opposed", "energy_meV_per_magnetic_atom": 0}]}, "ground_state": {"method": "r²SCAN+U", "program": "dft", "energy_above_hull_meV_per_atom": 55}, "notes_on_the_results": {"notes": ["By their coarse meshes of k-points, the list's energies can be several meV off.", "The magnetic order is undecided, since the lowest states are too close to rank with confidence. One of them has a net moment of 1.0 μB per formula unit, and the values are for another. Spins are opposed in all of the Cu2–Ni pairs at 2.78 Å. The spins form alternating (010) layers, 2.8 Å apart. The pairs that O bridges at over 140° are Cu–O–Cu at 3.92 Å (165°), all opposed.", "This is the lowest state found from 28 collinear starts. The list's distances and energies, per magnetic atom, are from rougher runs with fewer k-points, on the structure relaxed from parallel spins. With the two compared states relaxed and with the full k-points, this state lies 3.7 meV per magnetic atom below the state whose large Cu and Ni spins are parallel. The order that is lowest in the list ends 1.9 meV per magnetic atom above this one. The list leaves out further states, from +0.6 up. The atoms that count as magnetic here are 1/4 of the Cu and all of the Ni.", "In its magnetic order, a distortion shifts atoms by up to 0.01 Å, which is averaged out in the structure that is given.", "The electrons with a U may settle in several states, and this is the lowest that a search found in this cell.", "The crystal comes out as a metal with its U, which suits insulators: a U favours moments, and an order of charges or orbitals that would open a gap can be missed."]}}